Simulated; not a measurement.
{"formula": "Fe2Pt9In", "space_group": "P4/mmm", "property": "magnetic ground state among collinear orders", "method": {"name": "r²SCAN", "program": "dft", "known_error": "On metals of V to Ni other than oxides and halides in our tests, it told rightly whether a magnet has a net moment or is an antiferromagnet in 82 of 96, made strong magnets' net moments 14% too large on average, and gave moments to 13 of 22 that have no magnetic order. Its competing phases and elements may have used any of our builds. Put on one zero, their energies agreed within 0.13 meV per atom in nine of ten, but about one magnetic run in fifty ended in another state."}, "notes": ["The moments are spins alone, and a site's is that within a sphere whose radius is about 0.4 of its atom's shortest bond.", "A label such as Pt3 counts that element's sites, in the structure's order.", "The values with spin–orbit coupling rest on a further run, with no atom moved and the spins started along c. All the others leave it out.", "Plain r²SCAN's moments in the antiferromagnetic metals that we tested were about right where the measured ones are large, but 1 to 2 μB too high where those are about 2 μB or less. Plain r²SCAN also gives moments, small or large, to many metals that have no magnetic order."], "caution": "Some of these results are doubtful; see the notes after them.", "values": {"magnetic_order": "antiferromagnetic", "kind_of_order_is_decided_in_this_method": true, "net_moment_μB_per_formula_unit": 0.0, "site_moments_μB": {"Fe": [3.62, -3.62], "Pt3": [0.23, -0.23], "Pt4": [0.22, -0.22]}, "with_spin_orbit": {"sizes_of_spin_moments_μB": {"Fe": 3.6, "Pt": {"from": 0.0, "to": 0.23}}}, "without_it_on_the_same_k_points": {"sizes_of_spin_moments_μB": {"Fe": 3.62, "Pt": {"from": 0.0, "to": 0.23}}}, "list_of_orders": [{"order": "the ground state's order (spins opposed in all of the Fe–Fe pairs at 3.89 Å, none at 3.93 Å and all at 7.92 Å)", "energy_meV_per_magnetic_atom": -23}, {"order": "spins opposed in none of the Fe–Fe pairs at 3.89 Å, half at 3.93 Å and all at 7.92 Å", "energy_meV_per_magnetic_atom": -18.9}, {"order": "spins opposed in all of the Fe–Fe pairs at 3.89 Å, half at 3.93 Å and all at 7.92 Å", "energy_meV_per_magnetic_atom": -18.2}, {"order": "spins opposed in none of the Fe–Fe pairs at 3.89 Å, half at 3.93 Å and none at 7.92 Å", "energy_meV_per_magnetic_atom": -16.6}, {"order": "parallel spins", "energy_meV_per_magnetic_atom": 0}]}, "structure": {"cell": {"a": 3.941, "c": 11.722}, "sites": [["Fe", "2g", 0, 0, 0.3371], ["Pt", "1c", 0.5, 0.5, 0], ["Pt", "2e", 0, 0.5, 0.5], ["Pt", "2h", 0.5, 0.5, 0.3381], ["Pt", "4i", 0, 0.5, 0.1779], ["In", "1a", 0, 0, 0]], "relaxed_in": "r²SCAN", "starting_structure": "a calculated one from the Alexandria database"}, "ground_state": {"method": "r²SCAN", "program": "dft", "energy_above_hull_meV_per_atom": 0}, "notes_on_the_results": {"notes": ["By their coarse meshes of k-points, the list's energies can be several meV off.", "Spins are opposed in all of the Fe–Fe pairs at 3.82 Å and in none at 3.94 Å. The spins form alternating (001) layers, 3.8 to 7.9 Å apart.", "This is the lowest state found from 14 collinear starts. The list's distances and energies, per Fe, are from rougher runs with fewer k-points, on the structure relaxed from parallel spins. With the two compared states relaxed and with the full k-points, this state lies 22 meV per Fe below parallel spins. The list leaves out further states, from −15.7 up."]}}